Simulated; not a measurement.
{"formula": "WFeIr6", "space_group": "P4/mmm", "property": "magnetic moments under pressure", "method": {"name": "r²SCAN, from cells of slightly less and more volume with the shape and atoms relaxed, at 0 K", "program": "dft", "known_error": "In our tests of r²SCAN on three strongly magnetic metals, the net moment's fall with pressure was within 12% of the measured one in two of them, but three times too small in YFe₂, and in 29 crystals whose d ln m/d ln V was 1 or more, another meta-GGA found no magnetic order in half, and typically differed by a factor of two in the rest."}, "notes": ["The values leave out spin–orbit coupling.", "The remaining notes are on the crystal's structure and ground state.", "A non-collinear magnetic order, of which none was calculated, may be lower.", "r²SCAN can give a metal moments that are too large, or that the real one lacks, and can choose the wrong order."], "values": {"log_moment_slope_with_log_volume": 0.48, "hydrostatic_bulk_modulus_GPa": 340}, "structure": {"cell": {"a": 5.43, "c": 3.843}, "sites": [["W", "1a", 0, 0, 0], ["Fe", "1c", 0.5, 0.5, 0], ["Ir", "2f", 0, 0.5, 0], ["Ir", "4k", 0.2491, 0.2491, 0.5]], "relaxed_in": "r²SCAN", "starting_structure": "a calculated one from the Alexandria database"}, "ground_state": {"method": "r²SCAN", "program": "dft", "energy_above_hull_meV_per_atom": 0, "magnetic_order": "antiferromagnetic"}, "notes_on_the_results": {"notes": ["With 2% less and more volume (steps of 0.02 in ln V), and the shape and atoms relaxed, in the same magnetic order, the pressure changes by +7.14 and −6.48 GPa, which is a bulk modulus of 340 GPa. Each 1% of volume changes a by 0.34% and c by 0.33%.", "The integral of the spin density's size, which is 0.50 μB per atom, changes by −1.00% when squeezed and by +0.92% when stretched, so d ln m/d ln V is 0.48."]}, "run_times": {"this_property": ["r²SCAN relaxation in a fixed cell, 5 runs (16 atoms, 8×8×8 k-mesh, spin-polarised): from 21 s (2 steps) to 80 s (3 steps) on 16 vCPUs, summing to 4.1 min."]}}